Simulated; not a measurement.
{"formula": "TlBa2CuO5", "space_group": "P4/mmm", "property": "band gap", "method": {"name": "HSE06, without phonons or spin–orbit coupling", "program": "dft", "known_error": "In our tests HSE06 and r²SCAN disagreed on which magnets are half-metals, as on Co₂MnSi and Co₂FeSi, and we have no test of one spin's gap against measurement."}, "notes": ["HSE06 exaggerates a metal's splitting of the spins, and can make a half-metal of one that really has no such gap, or no moments.", "The calculation keeps the crystal's symmetry, so it could miss a gap that needs orbitals or charges to order, or atoms to pair.", "The remaining notes are on the crystal's structure and ground state.", "r²SCAN binds monovalent Cu in oxides too weakly against divalent Cu and the metal, by about 0.1 eV for each Cu atom in our test against measurement. So it makes Cu₂O unstable against CuO and Cu, though the real one is stable.", "Without a U, r²SCAN can turn an insulating oxide or halide with moments into a metal.", "r²SCAN can give a metal moments that are too large, or that the real one lacks, and can choose the wrong order."], "caution": "Some of these results are doubtful; see the notes after them.", "structure": {"cell": {"a": 3.776, "c": 9.682}, "sites": [["Tl", "1a", 0, 0, 0], ["Ba", "2h", 0.5, 0.5, 0.2817], ["Cu", "1b", 0, 0, 0.5], ["O", "1c", 0.5, 0.5, 0], ["O", "2e", 0, 0.5, 0.5], ["O", "2g", 0, 0, 0.2116]], "relaxed_in": "r²SCAN", "starting_structure": "a calculated one from the Materials Project"}, "values": {"band_gap_eV": 0.0, "gap_of_one_spin_eV": 0.72, "sizes_of_the_largest_moments_within_atomic_spheres_μB": {"Cu": 0.49, "O": 0.25}}, "ground_state": {"method": "r²SCAN", "program": "dft", "energy_above_hull_meV_per_atom": 67, "band_gap_eV": 0.0, "band_gap_with_spin_orbit_eV": 0.0, "magnetic_order": "ferromagnetic", "kind_of_order_is_decided_in_this_method": false}, "notes_on_the_results": {"notes": ["It is a half-metal in HSE06: the majority spin has a gap of 0.72 eV, with the Fermi level about 0.5 eV above the gap's lower edge.", "In r²SCAN it isn't a half-metal.", "HSE06's run for the gap ends with other moments than the ground state's: the net moment per formula unit goes from 0.32 to 0.00 μB and the moment on one Cu goes from 0.07 to 0.49 μB.", "The remaining notes are on the crystal's structure and ground state.", "The magnetic order is undecided, since the lowest states are too close to rank with confidence."]}, "run_times": {"this_property": ["HSE06 single point with band energies (9 atoms, 147 k-points, bands at 12 k-points, spin-polarised): 11 min on 16 vCPUs (AMD EPYC).", "PBEsol+U single point (9 atoms, 16 k-points, spin-polarised): 9 s on 4 vCPUs (AMD EPYC).", "HSE06 single point (9 atoms, 147 k-points, spin-polarised): 3.7 min on 16 vCPUs (AMD EPYC).", "Together these used 3.8 vCPU-hours."]}}